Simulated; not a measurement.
{"material": "amorphous SiO₂/largely crystalline HfO₂ with an oxide layer of La, at 10.9×10¹⁴ cations/cm²", "family": "thinner and thicker dipole layers between amorphous silica and largely crystalline hafnia", "design": {"dopant": "La", "codopant": null, "share": 50, "cations": 12}, "added_cations_1e14_per_cm2": {"La": 10.88}, "method": "Learned potentials made this structure. NEP89 quenched the two films, and PET-MAD relaxed them, and then, with every mass set to 25 u, melted the middle of the stack at 5000 K, held it at 3200 K for 4.5 ps, cooled it to 1400 K in 9 ps and then to 100 K, and relaxed it. r²SCAN at 500 eV (PAW, Γ point, dipole correction) then relaxed it for up to 12 steps, towards 0.12 eV/Å. Atoms tagged 0 stayed where the potentials put them, and those tagged 2 moved as one body. The undoped stacks' and crystalline oxides' values were calculated beforehand in the DFT code, with the same PAW files. A threshold shift is the vacuum step of a blank, which is the same stack with a layer of HfO₂, less this stack's. The blank's layer has as many cations as this one. What HSE06 adds to the blank is taken from a blank with eight. No cell was tested for whether bonds still join the silica to the hafnia.", "check_against_measurements": "At this dose the method failed its check. With La, Al and Y, mean shifts from the blank were 0.37 V off, where predicting no shift gives 0.29, though the three came out in the measured order. From the stack with no layer, which wasn't the check's zero, they were 0.20 V off. The measured values were interpolated or scaled from other doses, and the other elements and quantities are unchecked at this one. Measured with La alone, in other stacks: −55 mV for each 10¹⁴/cm² (Suarez-Segovia et al., IEEE Electron Device Letters), and −0.35 V from a cap of unknown dose (Sato et al., VLSI Symposium 2008).", "limits": "There is no silicon channel, gate metal or fixed charge, and the layer was put at the interface by hand. The potentials have no explicit long-range electrostatics. PET-MAD's energies favour large dipoles more than r²SCAN's do, so it probably exaggerates differences between layers. The slab's free faces can set its gap. The melt's height is fixed by an assumed volume for each oxide, which the added thickness mostly repeats.", "note": "This is one small glass. Its step scatters from glass to glass by 0.6 to 1.2 V, depending on the layer, so only the mean of many is a prediction. A state's shares are as the DFT code divides it among the atoms, and another division would give other shares.", "zero_of_the_shifts": "The blank only adds HfO₂ to HfO₂, which should shift nothing, yet its vacuum step lies 0.41 ± 0.05 V from that of the stack with no layer, for an unknown cause. So the zero of these shifts is unsure by about that much, and those from the blank were mostly more negative than the measured ones.", "threshold_shift_of_all_cells_V": {"mean": -0.911, "standard_error": 0.063, "cells": 128, "mean_from_the_stack_with_no_layer": -0.501}, "r2SCAN": {"vacuum_step_hafnia_less_silica_eV": -0.325, "slab_gap_eV": 3.653, "highest_filled_state_shares": {"O": 0.95, "Si": 0.0, "Hf": 0.04, "La": 0.0}, "lowest_empty_state_shares": {"O": 0.34, "Si": 0.03, "Hf": 0.01, "La": 0.63}, "threshold_shift_V": -1.423, "largest_force_left_eV_per_angstrom": 0.958, "dopants": {"La": {"effective_coordination_number": 5.37, "oxygen_bond_angstrom": 2.414, "share_of_its_oxygens_on_Si": 0.51, "share_of_its_oxygens_on_Hf": 0.49}}, "Si_O_Si_bridges": 38, "oxygens_on_one_Si": 20, "O_O_bonds": 0}, "structure_from_the_learned_potentials": {"cell_angstrom": [10.5, 10.5, 31.0], "elements": "O Si O O O Si Si Si Si O O Si O O O O Si O O O O O O Si O Si O O O O O Si O O O O Si O O Si O O Si O Si Si O O O Si Si Si Si O Si Si O Si O O O Si Si O O O O O O O O O O Hf O O O Hf Hf Hf O O O Hf O O O O Hf Hf Hf Hf O Hf Hf O O O O O Hf Hf O O O Hf Hf Hf O O O O O O O Hf O O O O O O O Hf O O Hf Hf Hf O O Hf O O O O Hf O O O O O O Hf O La La O La O O O La O O O O La O La La O La La O La O O O O O O La La", "tags": "100111011111110000011000110101110111101010111000010100011101000001110001222211122121211111112122112221212221222211121112211212122111221122112212111111111111111111111111111111", "positions_angstrom": [[3.356, 10.41, 9.929], [4.524, 10.298, 5.82], [1.972, 4.996, 6.366], [1.528, 3.356, 10.152], [1.609, 8.427, 10.42], [7.232, 4.349, 12.457], [3.104, 3.962, 6.936], [8.742, 7.534, 9.642], [6.244, 8.704, 10.717], [9.008, 0.737, 15.859], [6.434, 8.377, 13.749], [1.96, 9.972, 10.796], [3.978, 4.065, 10.863], [7.209, 4.687, 10.838], [4.598, 0.019, 7.458], [3.506, 0.895, 5.156], [0.924, 6.164, 6.831], [7.426, 4.479, 6.213], [9.435, 8.549, 8.53], [9.974, 6.871, 10.47], [6.304, 10.197, 11.409], [1.912, 10.171, 6.761], [0.801, 6.593, 8.4], [9.848, 1.529, 6.164], [10.053, 7.981, 14.858], [6.855, 8.401, 17.451], [3.828, 8.836, 5.596], [7.108, 2.047, 10.848], [4.62, 3.964, 6.269], [3.776, 7.854, 15.936], [6.857, 5.819, 13.135], [1.048, 6.971, 9.954], [3.237, 8.404, 8.114], [10.215, 5.292, 15.669], [6.95, 6.846, 20.02], [2.45, 10.198, 12.349], [2.264, 0.845, 13.587], [7.57, 10.186, 7.413], [2.378, 10.479, 14.951], [2.565, 8.672, 6.64], [8.677, 0.472, 12.391], [9.697, 3.078, 6.571], [0.446, 6.752, 15.407], [5.494, 7.531, 11.506], [5.827, 7.057, 13.039], [2.15, 1.126, 6.04], [9.974, 0.565, 7.477], [9.91, 5.659, 6.447], [6.497, 2.114, 6.8], [2.706, 4.446, 9.96], [7.138, 0.727, 6.229], [7.707, 0.598, 11.107], [8.919, 4.444, 6.919], [8.658, 4.427, 8.537], [4.135, 9.626, 8.743], [7.304, 4.956, 9.262], [5.489, 8.948, 9.323], [3.43, 6.59, 14.975], [6.092, 4.233, 8.415], [3.761, 1.617, 13.49], [2.488, 2.455, 6.935], [8.942, 10.105, 8.295], [6.124, 3.7, 6.872], [1.508, 7.546, 6.157], [8.492, 1.073, 5.385], [7.576, 6.563, 9.032], [8.576, 0.271, 9.74], [7.842, 8.386, 10.697], [3.309, 4.565, 8.401], [6.03, 0.002, 5.284], [0.724, 1.404, 5.307], [2.091, 5.884, 10.497], [3.586, 2.77, 24.026], [5.336, 3.887, 24.307], [0.089, 5.297, 23.825], [5.329, 5.258, 25.776], [1.819, 9.382, 22.146], [7.066, 0.325, 21.753], [7.068, 5.569, 21.719], [7.089, 1.304, 25.416], [7.086, 0.048, 23.834], [8.676, 3.784, 12.934], [1.835, 0.008, 25.788], [5.345, 3.004, 20.263], [7.083, 8.021, 24.017], [5.347, 9.46, 22.221], [1.82, 1.331, 21.572], [8.787, 1.433, 22.048], [2.02, 8.306, 20.399], [3.627, 0.461, 21.743], [0.065, 5.328, 21.722], [0.036, 5.32, 17.904], [3.574, 5.298, 23.825], [8.807, 2.782, 20.553], [8.839, 3.886, 24.31], [8.832, 5.261, 25.777], [0.747, 7.088, 16.975], [3.695, 6.968, 20.115], [8.841, 0.008, 25.786], [5.336, 0.009, 25.79], [5.333, 9.139, 24.317], [3.531, 5.49, 21.7], [3.583, 0.046, 23.833], [7.133, 1.681, 19.874], [0.088, 2.771, 24.028], [3.579, 6.549, 25.41], [1.836, 3.888, 24.313], [0.026, 0.189, 21.641], [0.088, 0.049, 23.829], [0.082, 8.023, 24.02], [5.34, 2.451, 25.836], [1.828, 7.701, 25.84], [5.34, 6.692, 21.99], [5.525, 8.65, 18.408], [5.38, 1.525, 21.844], [3.587, 1.302, 25.416], [9.659, 6.57, 19.164], [2.142, 8.637, 18.44], [5.329, 4.166, 22.078], [1.839, 2.451, 25.844], [5.334, 7.699, 25.838], [1.584, 6.609, 21.379], [7.085, 9.399, 20.378], [7.081, 6.552, 25.406], [1.833, 4.24, 22.206], [7.079, 5.297, 23.821], [5.404, 8.187, 20.559], [8.834, 9.139, 24.313], [0.088, 1.3, 25.417], [8.894, 9.368, 22.115], [1.642, 0.826, 17.938], [8.713, 8.073, 20.273], [7.09, 2.772, 24.023], [8.829, 7.701, 25.837], [8.819, 4.095, 22.197], [3.679, 4.287, 20.123], [1.832, 9.139, 24.314], [3.582, 8.022, 24.026], [7.195, 4.185, 20.203], [3.941, 1.565, 19.757], [1.833, 5.259, 25.787], [8.837, 2.452, 25.843], [8.893, 6.632, 21.757], [0.082, 6.553, 25.41], [6.753, 9.496, 16.211], [8.497, 9.5, 14.287], [9.395, 3.062, 15.108], [3.71, 9.527, 20.322], [3.763, 5.742, 18.064], [7.183, 3.135, 15.924], [10.145, 1.371, 19.946], [10.376, 4.131, 20.095], [3.661, 10.383, 18.02], [0.985, 1.819, 13.345], [3.864, 5.199, 15.709], [0.073, 9.138, 20.116], [5.073, 1.066, 16.248], [1.722, 2.605, 19.53], [4.339, 6.758, 13.628], [4.834, 2.146, 11.32], [4.987, 3.14, 15.111], [8.302, 8.823, 18.168], [7.289, 4.952, 17.898], [10.369, 2.333, 11.233], [1.836, 4.585, 18.06], [0.23, 9.524, 17.56], [6.799, 6.889, 16.911], [1.846, 6.559, 14.578], [6.007, 3.393, 12.985], [9.283, 3.743, 17.625], [0.781, 0.462, 10.47], [5.366, 3.772, 18.212], [4.622, 9.689, 14.762], [7.232, 1.15, 17.291]]}, "structure_after_r2SCAN": {"cell_angstrom": [10.5, 10.5, 31.0], "elements": "O Si O O O Si Si Si Si O O Si O O O O Si O O O O O O Si O Si O O O O O Si O O O O Si O O Si O O Si O Si Si O O O Si Si Si Si O Si Si O Si O O O Si Si O O O O O O O O O O Hf O O O Hf Hf Hf O O O Hf O O O O Hf Hf Hf Hf O Hf Hf O O O O O Hf Hf O O O Hf Hf Hf O O O O O O O Hf O O O O O O O Hf O O Hf Hf Hf O O Hf O O O O Hf O O O O O O Hf O La La O La O O O La O O O O La O La La O La La O La O O O O O O La La", "tags": "100111011111110000011000110101110111101010111000010100011101000001110001222211122121211111112122112221212221222211121112211212122111221122112212111111111111111111111111111111", "positions_angstrom": [[3.35, 10.381, 9.945], [4.524, 10.298, 5.82], [1.972, 4.996, 6.366], [1.22, 3.661, 9.907], [1.491, 8.511, 10.354], [7.176, 4.259, 12.403], [3.104, 3.962, 6.936], [8.764, 7.518, 9.636], [6.285, 8.655, 10.675], [9.08, 0.791, 15.532], [6.079, 8.209, 13.517], [1.892, 10.02, 10.759], [3.683, 3.916, 10.903], [7.226, 4.621, 10.804], [4.598, 0.019, 7.458], [3.506, 0.895, 5.156], [0.924, 6.164, 6.831], [7.426, 4.479, 6.213], [9.435, 8.549, 8.53], [9.98, 6.835, 10.462], [6.369, 10.096, 11.508], [1.912, 10.171, 6.761], [0.801, 6.593, 8.4], [9.848, 1.529, 6.164], [9.784, 8.032, 13.996], [6.76, 8.572, 16.952], [3.828, 8.836, 5.596], [6.668, 1.9, 10.286], [4.62, 3.964, 6.269], [3.464, 7.69, 15.362], [6.564, 5.642, 13.106], [1.045, 7.002, 9.944], [3.237, 8.404, 8.114], [9.794, 5.609, 15.414], [6.997, 7.635, 19.504], [2.304, 10.182, 12.34], [2.135, 0.866, 13.542], [7.57, 10.186, 7.413], [2.137, 10.518, 14.93], [2.565, 8.672, 6.64], [8.494, 0.932, 12.199], [9.697, 3.078, 6.571], [0.101, 6.943, 14.846], [5.547, 7.33, 11.191], [5.559, 6.88, 12.772], [2.15, 1.126, 6.04], [9.974, 0.565, 7.477], [9.91, 5.659, 6.447], [6.497, 2.114, 6.8], [2.585, 4.516, 9.904], [7.138, 0.727, 6.229], [7.545, 0.714, 10.91], [8.919, 4.444, 6.919], [8.658, 4.427, 8.537], [4.135, 9.626, 8.743], [7.3, 4.952, 9.247], [5.54, 9.051, 9.305], [3.059, 6.429, 14.399], [6.092, 4.233, 8.415], [3.652, 1.53, 13.45], [2.488, 2.455, 6.935], [8.942, 10.105, 8.295], [6.124, 3.7, 6.872], [1.508, 7.546, 6.157], [8.492, 1.073, 5.385], [7.581, 6.562, 9.035], [8.598, 0.256, 9.731], [7.894, 8.377, 10.714], [3.309, 4.565, 8.401], [6.03, 0.002, 5.284], [0.724, 1.404, 5.307], [2.186, 6.014, 10.468], [3.554, 3.493, 23.357], [5.304, 4.61, 23.638], [0.058, 6.02, 23.156], [5.298, 5.98, 25.107], [1.748, 10.093, 21.484], [7.053, 1.052, 21.076], [7.035, 6.259, 21.057], [7.057, 2.027, 24.748], [7.055, 0.77, 23.166], [8.667, 3.836, 12.852], [1.803, 0.73, 25.12], [5.316, 3.662, 19.652], [7.052, 8.744, 23.349], [5.369, 10.156, 21.538], [1.794, 2.049, 20.98], [8.732, 2.183, 21.35], [1.866, 8.92, 19.769], [3.574, 1.128, 21.097], [0.055, 6.197, 21.054], [-0.022, 5.966, 17.586], [3.543, 6.02, 23.157], [8.799, 3.559, 19.827], [8.808, 4.608, 23.641], [8.801, 5.983, 25.108], [0.425, 7.61, 16.308], [3.644, 7.615, 19.458], [8.81, 0.731, 25.118], [5.305, 0.731, 25.121], [5.302, 9.861, 23.648], [3.491, 6.185, 21.056], [3.551, 0.769, 23.164], [7.11, 2.403, 19.189], [0.057, 3.493, 23.359], [3.548, 7.272, 24.742], [1.805, 4.611, 23.645], [0.009, 0.968, 20.991], [0.056, 0.771, 23.16], [0.051, 8.745, 23.352], [5.308, 3.173, 25.168], [1.797, 8.424, 25.172], [5.288, 7.384, 21.351], [5.437, 9.205, 17.741], [5.355, 2.22, 21.198], [3.556, 2.024, 24.748], [10.341, 7.435, 19.127], [2.143, 9.208, 17.783], [5.342, 4.85, 21.431], [1.807, 3.173, 25.175], [5.302, 8.421, 25.17], [1.706, 7.377, 21.028], [7.052, 10.232, 19.562], [7.05, 7.274, 24.737], [1.808, 4.942, 21.508], [7.047, 6.019, 23.152], [5.349, 8.854, 19.939], [8.803, 9.861, 23.644], [0.057, 2.022, 24.748], [8.811, 10.104, 21.441], [1.55, 1.612, 17.26], [8.737, 8.806, 19.757], [7.059, 3.494, 23.354], [8.798, 8.423, 25.169], [8.773, 4.852, 21.488], [3.708, 4.955, 19.467], [1.8, 9.861, 23.645], [3.55, 8.744, 23.358], [7.103, 4.928, 19.448], [3.862, 2.218, 19.211], [1.801, 5.981, 25.118], [8.806, 3.174, 25.175], [8.826, 7.392, 21.229], [0.05, 7.275, 24.742], [6.788, 9.544, 15.608], [8.246, 9.592, 13.746], [9.558, 3.094, 14.982], [3.597, 10.137, 19.738], [3.864, 6.366, 17.413], [7.304, 3.125, 15.652], [10.174, 2.166, 19.346], [10.406, 4.912, 19.518], [3.502, 11.093, 17.541], [0.916, 1.898, 13.257], [3.532, 5.089, 15.174], [0.031, 10.001, 19.456], [5.147, 1.116, 15.91], [1.705, 3.352, 18.967], [3.993, 6.561, 13.062], [4.604, 2.01, 11.216], [4.946, 3.194, 14.91], [8.241, 8.963, 17.574], [7.264, 5.02, 16.996], [10.29, 2.476, 11.121], [1.747, 5.345, 17.501], [0.324, 10.06, 16.738], [6.324, 7.068, 16.568], [1.473, 6.478, 14.048], [6.05, 3.144, 12.788], [9.337, 4.148, 17.487], [0.839, 0.63, 10.387], [5.211, 4.163, 17.464], [4.502, 9.599, 14.617], [7.244, 1.051, 17.073]]}, "run_times": ["melt and quench of 2 cells with the learned potential PET-MAD, 64 runs (174 atoms): 2,395 to 6,739 s each on 4 vCPUs (AMD EPYC, Intel Xeon).", "r²SCAN relaxation, 128 runs (174 atoms): 139 to 1,175 s each on 16 vCPUs (AMD EPYC, Intel Xeon).", "HSE06 single point, 4 runs (174 atoms): 492 to 1,382 s each on 16 vCPUs (AMD EPYC, Intel Xeon)."]}